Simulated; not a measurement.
{"formula": "Pd3Pt4Ge", "space_group": "I4/mmm", "property": "optical response and colour of a metal", "method": {"name": "r²SCAN", "program": "dft", "known_error": "In our tests on 21 metals, its reflectance near 633 nm missed the measured one by 4 percentage points in the median, but by 19 to 28 in copper, TiN and AuAl₂, and in an earlier test by 38 in VN."}, "notes": ["The spectrum is that of independent particles, without local fields or spin–orbit coupling. The free electrons' damping isn't calculated, but taken as 0.1 eV. The transitions between bands are smeared by 0.1 eV, and their lifetimes, which would smooth peaks and dips, are left out.", "A reflectance is a flat surface's at normal incidence, and the colour is that of its mirror reflection in daylight. They and ε are means over polarisations. The film is free-standing and has that mean ε, and the sunlight is AM1.5G. The sphere is far smaller than the wavelength, and a value for a range is a mean over photon energy.", "The lowest plasmon is taken as the first energy at which ε₁ rises through zero with an ε₂ under 2, or under 5 if that zero is sharp. The strongest peak of energy loss can lie far higher. Over 8 eV ε₁ often grazes zero, so the plasmon can be many eV wide, and another zero could have counted. Its energy hasn't been tested against measurement."], "structure": {"cell": {"a": 3.958, "c": 15.328}, "sites": [["Pd", "2a", 0, 0, 0], ["Pd", "4e", 0, 0, 0.248], ["Pt", "8g", 0, 0.5, 0.121], ["Ge", "2b", 0, 0, 0.5]], "relaxed_in": "r²SCAN", "starting_structure": "a calculated one from the Alexandria database"}, "values": {"unscreened_plasma_energy_of_free_electrons_eV": 3.58, "least_unscreened_plasma_energy_over_polarisations_eV": 2.72, "polarisation_of_plasmon_and_onset": "across c", "lowest_plasmon_eV": 22.08, "interband_onset_eV": null, "reflectance_percent": {"450 nm": 61, "550 nm": 67, "633 nm": 72, "650 nm": 72}, "permittivity_at_633_nm": {"ε1": -17, "ε2": 24}, "interband_ε2": {"0.5 eV": 118, "0.75 eV": 93, "1 eV": 80, "1.25 eV": 58, "1.5 eV": 45, "2 eV": 23, "3 eV": 14, "5 eV": 6.0}, "plasmonic_quality_−ε1/ε2_at_633_nm": 0.72, "colour_CIELAB": {"L*": 86, "a*": 2, "b*": 5, "C*": 6}, "sunlight_absorbed_by_an_opaque_piece_percent": 29, "daylight_through_a_10_nm_film_percent": 20, "width_of_hyperbolic_range_eV": 0.0, "absorption_of_a_small_sphere_in_water_um2_per_um3": {"400 to 700 nm": 14, "700 to 1350 nm": 2.6}, "mean_interband_ε2_from_800_to_2500_nm": 76}, "ground_state": {"method": "r²SCAN", "program": "dft", "energy_above_hull_meV_per_atom": 61, "magnetic_order": "none"}, "notes_on_the_results": {"notes": ["The free electrons' plasma energy is 3.58 eV (3.9 across c and 2.7 along c). The plasmon is given for light polarised across c, where the crystal conducts best. That polarisation's ε₁ first rises through zero at 5.94 eV, but with an ε₂ of 5.4 that is too damped to count as a plasmon. The lowest zero that is sharp, or has little loss, is the plasmon at 22.08 eV.", "For light polarised across c, the ε₂ of the transitions between bands is already over 1 at 0.3 eV, the lowest energy that is looked at, so no onset is given. A clear window, in which it stays under 1 just above the plasmon, is looked for only where the plasmon lies under 5 eV.", "At 633 nm, depending on the polarisation, it reflects 70% across c and 77% along c, a contrast of 7 points.", "The absorption of a small sphere of it in water has no strong, clear peak between 0.5 and 5 eV, but rises to 83 μm² per μm³ by 5 eV. The sphere's plasmon needs ε₁ near −3.5 and a small ε₂.", "From 6.44 eV to 7.20 eV, ε₁ is negative for one polarisation and positive for another, and that is the widest of several such stretches. But to count as hyperbolic it has to be larger in size than ε₂ in both, and no such range is 0.05 eV wide. Within that stretch it comes nearest at 6.60 eV, where ε is −0.71 + 5.4i across c and 0.39 + 5.0i along c."]}, "run_times": {"this_property": ["r²SCAN single point with independent-particle optics (8 atoms, 512 k-points, 144 bands, k·p interpolation between the k-points): 1.8 min on 4 vCPUs (AMD EPYC)."]}}